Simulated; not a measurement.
{"formula": "In6TeO12", "space_group": "R-3", "property": "point defect", "of": {"defect": "Sn on In's site"}, "method": {"name": "HSE06 supercell at one k-point, with the atoms held where r²SCAN left them after a search in PBEsol, and corrected for its size", "program": "VASP 6.6.1, with our DFT code for the band gap and the permittivities, and pydefect 0.10.1 for the correction", "known_error": "Twenty donors' levels were 0.13 eV from measured ones on average, but the eight deeper than 0.1 eV were 0.3 off and the worst 1.2."}, "notes": ["Charges from +1 to −1 were calculated, in a supercell of 76 atoms whose images lie 9.5 Å apart. There, at one mean-value k-point, away from Γ, VASP relaxed eleven defect structures with PBEsol, and then, with r²SCAN, the best at each charge that the defect held. A relaxation stops, often at its first step in the second functional, once it is predicted to gain under 4 meV more in the first or 8 meV in the second, and that gain is counted. One that runs out of steps may have up to 50 meV left. The size correction (after Kumagai and Oba) uses a static permittivity of 14.0 to 15.0 by axis.", "Only the nearest neighbours are listed, so longer bonds may be left out.", "The remaining notes are on the crystal's structure and ground state.", "The gap of an oxide of Zn, Cd, In or tetravalent Sn in r²SCAN is often half the real one."], "caution": "Some of these results are doubtful; see the notes after them.", "structure": {"cell": {"a": 9.479, "c": 9.016}, "sites": [["In", "18f", 0.0361, 0.2507, 0.6447], ["Te", "3a", 0, 0, 0], ["O", "18f", 0.0221, 0.2207, 0.3962], ["O", "18f", 0.0272, 0.1839, 0.8842]], "relaxed_in": "r²SCAN", "starting_structure": "a calculated one from the Materials Project"}, "values": {"host_band_gap_eV": 2.87, "stable_charges": [1, 0], "transition_levels": [{"charges": "+1/0", "above_valence_band_eV": 2.86, "below_conduction_band_eV": 0.01, "kind": "shallow donor"}]}, "ground_state": {"method": "r²SCAN", "program": "our DFT code", "energy_above_hull_meV_per_atom": 4, "magnetic_order": "none"}, "notes_on_the_results": {"notes": ["VASP then ran HSE06 on two of the defect's structures and on the perfect cell, with the atoms held. Those are the states that were stable in r²SCAN or might become so, and the hybrid hasn't tested any other charge. The valence-band top is the perfect cell's highest level, moved by r²SCAN's step from its k-point to the true top, and the gap of 2.9 eV is HSE06's by our DFT code. These values leave out spin–orbit coupling, which hardly changes the ground state's gap.", "As the Fermi level rises through the gap, the defect's charge goes from +1 to 0. (+1/0) is shallow: no deeper state of its electron was found, and a hydrogen-like model with a calculated band mass of 0.22 free-electron masses binds it by roughly 0.014 eV. No negative state was found to be stable in the gap.", "Counting from the valence-band top, the study from r²SCAN's energies, in the same gap, has (+1/0) shallow, about 0.014 eV from the conduction-band bottom by a hydrogen-like model.", "At a charge of +1, it has 6 O at 2.01 to 2.22 Å, where In had 6 O at 2.08 to 2.30 Å.", "In HSE06 some of the charge is in a band at a charge of 0, so that state is left out.", "At a charge of −1 the extra electrons spread widely from each of the search's usual starting structures that settled in PBEsol, whose conduction band lies too low. So four distorted starting structures were relaxed again at a k-point where that band lies 0.89 eV higher. The lowest structure that kept those electrons localised was relaxed in r²SCAN at the usual k-point, and kept them there too.", "These further numbers aren't settled. A state at a charge of 0 isn't counted, since some of the charge is in a band. If it is counted, then by HSE06's own states, at +1 and 0, (+1/0) lies 0.66 eV inside the conduction band. The energy of so spread an electron depends on the cell. At its one k-point, the perfect crystal's lowest empty level lies 0.98 eV above the conduction-band bottom, and the electron gains up to 0.14 eV by exchange with itself.", "A shallow level's depth isn't the hybrid's own, since the model takes its mass and permittivity from the study in r²SCAN. HSE06 often makes so wide a gap too narrow, by a few tenths of an eV or, in the widest, by over 2 eV, so levels may lie further from one edge or both than is given, and one just inside the true gap may be missed."]}, "run_times": {"this_property": ["Our DFT code, HSE06 single point with band energies (19 atoms, 54 k-points, bands at 2 k-points): 71 s on 16 vCPUs (AMD EPYC).", "Our DFT code, r²SCAN single point with band energies (19 atoms, 100 k-points, bands at 4 k-points): 13 s on 4 vCPUs (AMD EPYC).", "Our DFT code, r²SCAN DFPT Γ-point phonons, permittivity and Born charges with their ground state (19 atoms, 81 k-points, further k-points of its own for the field's response): 58 s on 16 vCPUs (AMD EPYC).", "pydefect, finite-size charge corrections, 15 runs: 2 to 4 s each on 4 vCPUs (AMD EPYC), summing to 42 s.", "Its runs, timed or not, include those on the perfect crystal, and the semilocal search for the defect's structures."]}}